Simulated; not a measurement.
{"formula": "BiPO4", "space_group": "P2_1/c", "property": "Seebeck coefficient against doping and temperature", "of": {"carriers": "holes"}, "method": {"name": "Boltzmann equation at a constant relaxation time, on r²SCAN's bands with spin–orbit coupling", "program": "The DFT code and BoltzTraP2 26.3.1", "known_error": "In our only tests with gaps over 1 eV in r²SCAN, on three oxides and TiCoSb, whose gaps reach 2.2 eV, it fell short of all 14 measured coefficients, typically by a third."}, "notes": ["BoltzTraP2 interpolated the bands from 192 k-points that symmetry leaves distinct, and misses further points near the edges by about 2 meV.", "Each mass is that of one parabolic band with as many holes and the same conductivity or Seebeck coefficient.", "The values without an axis are for grains of all orientations side by side. In so low a symmetry the axes are the conductivity's principal ones, which are found anew at each doping and temperature.", "While one sign of carrier conducts, the coefficient depends on how the relaxation time changes with energy, and not on its length. The second set of values has scattering in proportion to the density of states, which in doped crystals missed measurements by more, nearly always falling short, and sometimes had the wrong sign.", "Doping only moves the Fermi level in the static crystal's bands, which is crude at 10²¹ per cm³. Phonon drag and polarons are left out, and whether the crystal can be so doped or so heated isn't calculated.", "The remaining notes are on the crystal's structure and ground state.", "With spin–orbit coupling a gap in r²SCAN is usually too narrow, so it needn't be nearer the real one than the gap without."], "caution": "Some of these results are doubtful; see the notes after them.", "values": {"net_doping_per_cm3": [1e+18, 1e+19, 1e+20, 1e+21], "seebeck_coefficient_microvolt_per_K": {"300 K": [639, 441, 252, 112], "600 K": [755, 557, 361, 179], "900 K": [810, 612, 414, 222]}, "seebeck_coefficient_with_scattering_by_density_of_states_microvolt_per_K": {"300 K": [558, 360, 170, 28], "600 K": [666, 468, 272, 96], "900 K": [733, 534, 337, 151]}, "seebeck_coefficient_by_axis_microvolt_per_K": {"best conducting": {"300 K": [620, 423, 232, 89], "600 K": [724, 526, 330, 147], "900 K": [777, 579, 381, 188]}, "second": {"300 K": [670, 473, 287, 146], "600 K": [794, 596, 399, 212], "900 K": [840, 641, 443, 248]}, "third": {"300 K": [667, 469, 279, 118], "600 K": [775, 577, 380, 195], "900 K": [827, 629, 431, 239]}}, "conductivity_over_relaxation_time_1e18_per_ohm_m_s": {"300 K": [0.011, 0.11, 1.1, 8.6], "600 K": [0.0076, 0.076, 0.75, 6.4], "900 K": [0.0055, 0.055, 0.54, 4.9]}, "conductivity_over_relaxation_time_by_axis_1e18_per_ohm_m_s": {"best conducting": {"300 K": [0.021, 0.21, 2.0, 13], "600 K": [0.011, 0.11, 1.1, 8.7], "900 K": [0.0071, 0.071, 0.7, 6.0]}, "second": {"300 K": [0.0075, 0.075, 0.75, 7.7], "600 K": [0.0069, 0.069, 0.69, 6.6], "900 K": [0.0059, 0.059, 0.58, 5.6]}, "third": {"300 K": [0.0055, 0.055, 0.55, 5.1], "600 K": [0.0045, 0.045, 0.44, 4.0], "900 K": [0.0035, 0.035, 0.35, 3.3]}}, "fermi_level_below_the_valence_band_top_eV": {"300 K": [-0.13, -0.07, 0.0, 0.09], "600 K": [-0.33, -0.21, -0.09, 0.05], "900 K": [-0.56, -0.38, -0.2, -0.01]}, "conductivity_mass_in_electron_masses": {"300 K": [2.5, 2.5, 2.6, 3.3], "600 K": [3.7, 3.7, 3.8, 4.4], "900 K": [5.1, 5.1, 5.2, 5.7]}, "seebeck_mass_in_electron_masses": {"300 K": [3.1, 3.1, 3.2, 4.1], "600 K": [3.8, 3.8, 3.8, 4.0], "900 K": [3.9, 3.9, 3.9, 3.9]}, "highest_power_factor_over_relaxation_time_1e10_W_per_m_K2_s": {"300 K": 11, "600 K": 21, "900 K": 24}, "doping_at_that_power_factor_per_cm3": {"300 K": 9e+20, "600 K": 1e+21, "900 K": 1e+21}, "seebeck_coefficient_at_that_power_factor_microvolt_per_K": {"300 K": 119, "600 K": 179, "900 K": 222}, "gap_of_these_bands_eV": 3.74}, "structure": {"cell": {"a": 6.486, "b": 6.966, "c": 8.172, "beta": 126.43}, "sites": [["Bi", "4e", 0.1979, 0.1429, 0.2858], ["P", "4e", 0.315, 0.6623, 0.2018], ["O", "4e", 0.1418, 0.6577, 0.6233], ["O", "4e", 0.1814, 0.5067, 0.2393], ["O", "4e", 0.3542, 0.6014, 0.0376], ["O", "4e", 0.4072, 0.2042, 0.1155]], "relaxed_in": "r²SCAN", "starting_structure": "a calculated one from the Materials Project"}, "ground_state": {"method": "r²SCAN", "program": "dft", "energy_above_hull_meV_per_atom": 0, "magnetic_order": "none"}, "notes_on_the_results": {"notes": ["The bands have a gap of 3.74 eV, against a gap of 4.44 eV without spin–orbit coupling.", "Within 0.3 eV of their top, the valence bands have maxima at the zone-boundary point k = (0.5, 0, 0) (one valley), at the zone-boundary point k = (0.5, 0.5, −0.5) (one valley, 0.12 eV lower), at a point near k = (0.18, 0.23, 0) (4 valleys, 0.18 eV lower) and at a point near k = (0.5, 0.37, 0) (2 valleys, 0.29 eV lower). Here k is in the reciprocal axes of the conventional cell. Valleys with a barrier of under 15 meV between them count as one.", "The highest power factor is sought among the dopings of 10¹⁷ to 10²¹ per cm³ that give the coefficient the carriers' own sign, and leave the Fermi level within 0.5 eV of the gap. At 600 and 900 K it is still rising at one of those limits.", "The remaining notes are on the crystal's structure and ground state.", "Without spin–orbit coupling, a wide gap in r²SCAN of an oxide of Bi is typically within about 10% of the measured edge of absorption."]}, "run_times": {"this_property": ["r²SCAN+SOC single point with band energies, 3 runs (24 atoms, 36 k-points): from 23 s (bands at 13 k-points) to 2.1 min (bands at 165 k-points) on 16 vCPUs (Intel Xeon), summing to 3.3 min.", "BoltzTraP2, band interpolation and Boltzmann transport (24 atoms, 16 bands, 192 irreducible k-points): 6 s on 4 vCPUs (AMD EPYC).", "BoltzTraP2, band interpolation and search for valleys (24 atoms, 16 bands, 192 irreducible k-points): 3 s on 4 vCPUs (AMD EPYC).", "Together these used 53 vCPU-minutes."]}}